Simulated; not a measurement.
{"formula": "FeIrP", "space_group": "F-43m", "property": "plasma frequency and Fermi velocity", "method": {"name": "r²SCAN", "program": "The DFT code and BoltzTraP2 26.3.1", "known_error": "In our tests on 28 metals, its plasma frequencies missed the measured ones by 13% in the median and were mostly too high, most of all in the magnets Fe and FeSn, at 1.7 and 2.6 times the measured."}, "notes": ["BoltzTraP2 interpolated the bands from 290 irreducible k-points. The sums over the Fermi surface are at 300 K, without spin–orbit coupling, averaged over magnetic domains. The plasma frequency is Drude's, unscreened. All electrons are taken to have one mean free path λ, which isn't calculated. Correlations that make electrons heavier are left out.", "These are the figures of the magnetic order that is given, and can change much with that order.", "The remaining notes are on the crystal's structure and ground state.", "r²SCAN puts the magnetic metals Cr, Fe and Co too low in energy beside many of their compounds, so one that has been made can seem unstable, most of all where that element is among its competing phases.", "r²SCAN can give a metal moments that are too large, or that the real one lacks, and can choose the wrong order."], "caution": "The crystal's structure or ground state is in some doubt; see the notes after the results.", "structure": {"cell": {"a": 5.431}, "sites": [["Fe", "4a", 0, 0, 0], ["Ir", "4b", 0.5, 0.5, 0.5], ["P", "4c", 0.25, 0.25, 0.25]], "relaxed_in": "r²SCAN", "starting_structure": "a calculated one from the Alexandria database"}, "values": {"plasma_frequency_eV": 4.15, "rms_fermi_velocity_1e5_m_per_s": 4.09, "resistivity_times_mean_free_path_1e-16_ohm_m2": 12.2}, "ground_state": {"method": "r²SCAN", "program": "dft", "energy_above_hull_meV_per_atom": 204, "magnetic_order": "antiferromagnetic"}, "notes_on_the_results": {"notes": ["On their own k-mesh, these sums have 0.53 states per eV and atom at the Fermi level.", "The remaining notes are on the crystal's structure and ground state.", "Another structure of this formula, one built by analogy with a form of FeCoP, in space group Pnma, lies 67 meV per atom below the crystal.", "In its magnetic order, a distortion strains the crystal by up to 1.0% and shifts atoms by up to 0.01 Å, which is averaged out in the structure that is given."]}, "run_times": {"this_property": ["r²SCAN single point with band energies, 3 runs (6 atoms, 1,323 k-points, spin-polarised): from 13 s (bands at 98 k-points) to 30 s (bands at 320 k-points) on 16 vCPUs (AMD EPYC), summing to 60 s.", "BoltzTraP2, band interpolation and Boltzmann transport, 2 runs (6 atoms, 12 bands): 6 s (98 irreducible k-points) and 7 s (290 irreducible k-points) on 4 vCPUs (AMD EPYC).", "Together these used 17 vCPU-minutes."]}}